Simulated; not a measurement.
{"formula": "In2BP3O12", "space_group": "P6_3/m", "property": "relaxed structure and ground state", "method": {"name": "PBEsol", "program": "VASP 6.6.1", "in_general": "The crystal is relaxed with density functional theory in VASP, a plane-wave PAW code, using PBEsol, a GGA functional, with spin. DFT starts from a learned potential's guess (PET-MAD or PET-OMat) where that lies near the starting structure, and from the starting structure too where the guess goes far. A few collinear magnetic orders are tried wherever a moment survives, and the relaxation keeps the starting symmetry unless such an order lowers it. All this is at 0 K, for perfectly ordered crystals, without zero-point energy, spin–orbit coupling, a Hubbard U or long-range dispersion forces. VASP gives the energies, forces and stresses, and our own optimiser moves the atoms and the cell, with the stress corrected for the finite cutoff."}, "values": {"volume_Å3_per_atom": 12.7, "density_g_per_cm3": 3.82, "formation_energy_eV_per_atom": -2.176, "band_gap_eV": 4.07, "least_direct_gap_eV": 4.07, "magnetic_order": "none"}, "structure": {"cell": {"a": 8.223, "c": 7.805}, "sites": [["In", "4f", "1/3", "2/3", 0.0442], ["B", "2a", 0, 0, 0.25], ["P", "6h", 0.3506, 0.0417, 0.25], ["O", "6h", 0.0616, 0.188, 0.25], ["O", "6h", 0.1251, 0.5143, 0.25], ["O", "12i", 0.1537, 0.7349, 0.5854]], "relaxed_in": "PBEsol", "starting_structure": "a measured one from the Crystallography Open Database", "before_relaxation": {"space_group": "P6_3/m", "cell": {"a": 8.17, "c": 7.737}, "sites": [["In", "4f", "1/3", "2/3", 0.0442], ["B", "2a", 0, 0, 0.25], ["P", "6h", 0.3506, 0.0417, 0.25], ["O", "6h", 0.0611, 0.188, 0.25], ["O", "6h", 0.1251, 0.5137, 0.25], ["O", "12i", 0.1539, 0.7338, 0.5866]]}}, "measured": ["Measured at an unlisted temperature: a = 8.170 Å and c = 7.737 Å (Zhang et al., Journal of Solid State Chemistry, 2010; COD 1563587). The relaxed volume is 2.2% larger. In the measured cell, the relaxed fractional coordinates put every atom within 0.02 Å of its measured place."], "notes_on_the_results": {"notes": ["Relaxed In₂BP₃O₁₂: space group P6_3/m, 36 atoms in the primitive cell, 12.70 Å³ per atom, 3.82 g/cm³", "Neighbours: In has 6 O (3 at 2.09 and 3 at 2.22 Å) [InO₆ octahedron, angles 74 to 98°]. B has 3 O at 1.37 Å. P has 4 O (2 at 1.52, 1 at 1.55 and 1 at 1.60 Å). O1 has 1 B at 1.37 Å and 1 P at 1.60 Å (B–O–P 134°). O2 has 1 P at 1.55 Å and 2 In at 2.22 Å. O3 has 1 P at 1.52 Å and 1 In at 2.09 Å (P–O–In 141°). The shortest In–In distance is 3.21 Å.", "Formation energy: −2.176 eV per atom, from tetragonal In (space group I4/mmm), α-rhombohedral B (space group R-3m), black P (space group Cmce; measured enthalpies usually start from red P or else from white P, which lies higher) and O₂ molecules.", "Magnetism: no moments survive from a start with parallel spins.", "Band gap (PBEsol): 4.07 eV, direct, at Γ."]}, "run_times": {"this_calculation": ["The learned potential PET-MAD, first guess at the structure, which DFT may not use (36 atoms): 11 s on 4 vCPUs (AMD EPYC).", "VASP, PBEsol single point, 2 runs (36 atoms): 2.1 min (3×3×3 k-mesh, spin-polarised, light settings) and 4.3 min (4×4×4 k-mesh) on 32 vCPUs.", "The learned potential PET-OMat, finite-difference Hessian to precondition DFT's relaxation (36 atoms): 14 s on 4 vCPUs (AMD EPYC).", "VASP, PBEsol relaxation (36 atoms, 3×3×3 k-mesh, 3 steps): 5.4 min on 32 vCPUs (AMD EPYC).", "VASP, PBEsol single point with band energies (36 atoms, 3×3×3 k-mesh, bands at 51 k-points): 9.8 min on 32 vCPUs (AMD EPYC).", "Together these used 12 vCPU-hours."]}}